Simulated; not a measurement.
{"film": "amorphous In–Ga–Zn oxide (In:Ga:Zn = 1:1:2)", "defect": "two H in an oxygen vacancy", "method": "Plane-wave PAW DFT in VASP 6.6.1, with the potentials In_d, Ga_d_GW, Zn, O and H, at 450 eV, in a periodic amorphous cell of about 72 metal atoms, made self-consistent at the one k-point (¼, ¼, ¼). Each run begins with a rough one in PBEsol, which in a charged cell gives a BRMIX warning, as it starts from neutral atoms. Every run is a single point at a structure that r²SCAN relaxed in our DFT code, in a cell that a learned potential had quenched. A defect's structure is a minimum from a search about one site. It needn't be the lowest there, nor its charge the stable one. The cell has one defect for about 100 O, and a uniform background cancels any charge. Its O are matched to the perfect film's by the least movement, which also names any vacant site, and a distance from the defect is from the nearest of that site and its H. r²SCAN and LAK are meta-GGAs, and HSE06 is a screened hybrid. A shift is a core electron's binding energy, as XPS sees it, less its element's mean in the perfect cell. An initial-state shift has no hole, and is that of the depth of r²SCAN's 1s level, for the metals too. A shift with the hole comes from the cost in total energy of taking an electron from one atom's O 1s, In 3d, Ga 2p or Zn 2p shell and out of the cell, while the valence electrons relax, without spin, and the atoms and the other core electrons are held. That cost less the 1s level's depth is set against its mean over eight O, or two atoms of that metal, drawn at random from the perfect cell, and the difference is added to the initial-state shift. A defect's cell is aligned with the perfect one on the levels of the half of the atoms that lie furthest from the defect. The atoms described are any hydroxyl's O, the nearest metal to any H on metal and, where electrons are trapped, the nearby metal or pair of metals whose spheres gain most s electrons in r²SCAN. Beside an H, those must also match the metals that hold the electrons in our DFT code. If that leaves no O or no metal, the most changed one is added, which is that within 4 Å whose 1s level the defect moves most, up or down. In, Ga and Zn count as bonded to O within 2.65, 2.35 and 2.5 Å, and to H within 2.45, 2.2 and 2.25, and H to O within 1.3.", "film's_making": "The film is modelled by 8 cubic, periodic and stoichiometric cells of 162 atoms, with no surface and no hydrogen of their own. A learned potential cooled each from a melt, at 30 K/ps from 1,900 to 700 K, at no pressure. Most compositions were cooled more slowly, but those like this one then tend to crystallise. r²SCAN relaxed the cells to zero pressure, though a cube keeps a shear stress of about 1 GPa, and aged them: it put a vacancy (neutral, and +2) or a proton at each O, or a hydride beside each metal atom, relaxed, undid that and relaxed again, and kept any form that was over 0.04 eV lower with no O–O or metal–metal bond. A wider search can still find lower ones. A sputtered or ALD film isn't made so, and its structure may differ.", "known_errors": "An initial-state shift can have the wrong sign beside a defect: in our first 450 or so defects, r²SCAN's hole added 0.4 to 1.0 eV at a hydroxyl, and took 0.3 to 1.0 eV from a metal with trapped electrons, 0.2 ± 0.1 from a hydride's metal and 0.1 ± 0.2 from an O beside a vacancy. Beside a charged defect that was alone, with no free carriers, the shifts would be roughly 0.2 eV higher for each positive charge and lower for each negative one, which can be 100% of them, and that isn't added. The few drawn atoms leave the zero of the shifts with a hole unsure by about 0.04 eV, or 8% of a shift of 0.5 eV. In five defects' cells, a cutoff of 600 eV or four k-points moved r²SCAN's shifts by at most 0.01 eV, or 2% of their mean size. Between gases, such shifts were within about 5% of those of PySCF with all electrons, though each metal had only two or three gases. No larger cell was tried, and no second code has repeated a film.", "lab_check": "Against hydroxyls' measured O 1s shifts in eight crystalline hydroxides and oxyhydroxides, r²SCAN's were 14% (0.16 eV) off on average, mostly too small, which passes our bar of 25%. LAK's and HSE06's were 12% off. In amorphous InGaZnO₄, ZnGa₂O₄ and ZnAl₂O₄, seven separations of O 1s from a metal's line, less the same in that metal's own oxide, were 92% (0.23 eV) off in r²SCAN, which misses that bar, though the sources themselves scatter by 0.1 to 0.3 eV. The shifts of metal–metal bonds in GaSe and InSe had the right sign and were 33% too small, but are too few for a test. No shift at a vacancy or a hydride was checked.", "series": "XPS shifts: pairs of H in oxygen vacancies in amorphous In–Ga–Zn oxide (In:Ga:Zn = 1:1:2)", "cell": {"name": "cell 3, site 109", "atoms_with_no_defect": "In18 Ga18 Zn36 O90", "side_Å": 12.61, "film's_density_g/cm³": 5.67}, "charge": "0", "hydrogen_is": "two H on metals", "metals_about_the_vacant_site_in_the_perfect_film": "In2Zn2", "atoms_within_4_Å_of_the_defect_or_described_below,_by_their_numbers_in_this_cell,_xyz_in_Å": "the vacant site: -0.27 0.53 -1.31; H 161: 0.00 0.00 0.00; H 162: -0.44 0.10 -2.10; Zn 50: 0.89 -0.89 -1.17; In 16: -2.00 0.16 -2.92; In 7: -0.54 1.58 0.58; O 116: 2.48 -0.71 -0.09; O 158: 1.79 -0.93 -2.95; O 143: -1.99 0.47 1.70; O 125: -0.79 0.35 -4.88; O 135: -1.92 2.40 -2.81; O 127: -1.97 -2.11 -3.03; O 157: 1.03 2.86 -0.27; O 74: 0.15 -2.68 -0.98; Zn 61: 1.28 0.26 -4.37; O 128: 0.80 1.61 2.22; Zn 63: 1.99 2.35 -1.88; O 124: 1.19 2.17 -3.62; In 14: 2.36 -0.28 1.93; O 110: 0.81 -1.53 2.57; Zn 65: -2.92 -0.87 0.63; Zn 60: -0.92 -0.83 2.94; O 147: -3.48 0.22 -1.07; Ga 22: -0.37 3.11 -3.57; O 153: -2.17 2.96 0.08; Ga 25: -1.58 -3.02 -1.43; Ga 29: 2.00 -2.73 -3.14; O 80: -2.82 -2.67 -0.11; O 101: -3.95 -0.20 -3.79; Zn 42: -3.88 1.98 -0.38", "atoms": [{"line": "O 1s of atom 157", "is": "the most changed O within 4 Å", "neighbours_(and_how_many_O_each_metal_has)": "Zn at 1.95 Å (4 O), In at 2.18 Å (6 O), In at 2.20 Å (4 O), In at 2.23 Å (5 O)", "from_the_defect_Å": 2.85, "in_the_perfect_film": "Zn at 2.01 Å (4 O), In at 2.15 Å (6 O), In at 2.17 Å (5 O), In at 2.19 Å (5 O)", "moved_from_there_Å": 0.01, "initial-state_shift_in_r²SCAN_eV": 0.5, "of_which_the_change_from_the_perfect_film_eV": 0.24, "shift_with_the_hole_eV": {"r²SCAN": 0.31, "LAK": 0.34, "HSE06": 0.35}}, {"line": "Zn 2p of atom 50", "is": "the nearest metal to an H on metal", "neighbours": "O at 1.93, 1.94 and 1.99 Å; H at 1.72 and 1.90 Å; nearest metal Ga at 2.91 Å", "from_the_defect_Å": 1.72, "in_the_perfect_film": "O at 1.89, 1.92, 1.98 and 2.00 Å; nearest metal Zn at 2.84 Å", "moved_from_there_Å": 0.19, "initial-state_shift_in_r²SCAN_eV": 0.03, "of_which_the_change_from_the_perfect_film_eV": 0.63, "shift_with_the_hole_eV": {"r²SCAN": -0.56, "LAK": -0.67, "HSE06": -0.57}}, {"line": "In 3d of atom 16", "is": "the nearest metal to an H on metal", "neighbours": "O at 2.17, 2.24, 2.27, 2.31 and 2.37 Å; H at 1.76 Å; nearest metal In at 3.33 Å", "from_the_defect_Å": 1.76, "in_the_perfect_film": "O at 2.14, 2.15, 2.21, 2.30, 2.30 and 2.36 Å; nearest metal In at 3.35 Å", "moved_from_there_Å": 0.22, "initial-state_shift_in_r²SCAN_eV": 0.3, "of_which_the_change_from_the_perfect_film_eV": -0.09, "shift_with_the_hole_eV": {"r²SCAN": 0.12, "LAK": 0.15, "HSE06": 0.12}}], "other_atoms_within_4_Å": {"columns": "the atom (and its neighbours), its distance from the defect in Å, its initial-state shift in r²SCAN, and the change in that from the perfect film, in eV", "rows": ["In 7 (4 O and 1 H, was 5 O) 1.77 0.43 0.10", "O 116 (In2Zn) 2.58 -0.80 -0.18", "O 158 (GaZn2) 2.60 -0.45 0.13", "O 143 (InZn3) 2.66 0.22 -0.19", "O 125 (InGaZn2) 2.82 0.17 -0.05", "O 135 (InGaZn) 2.82 0.33 -0.03", "O 127 (In2GaZn, was In2Ga) 2.84 0.15 -0.02", "O 74 (GaZn2) 2.86 -0.65 0.01", "Zn 61 (5 O) 2.86 -0.21 0.05", "O 128 (In4) 2.86 0.00 -0.13", "Zn 63 (4 O) 2.95 0.34 0.30", "O 124 (GaZn2) 3.05 0.20 0.22", "In 14 (6 O) 3.06 -0.61 0.03", "O 110 (InZn2) 3.10 -0.68 -0.01", "Zn 65 (4 O, was 5 O) 3.11 0.20 0.03", "Zn 60 (4 O) 3.19 -0.39 -0.05", "O 147 (In2Zn2) 3.21 0.07 0.00", "Ga 22 (4 O) 3.35 0.15 0.03", "O 153 (In2GaZn) 3.38 0.94 0.10", "Ga 25 (4 O) 3.39 -0.40 0.06", "Ga 29 (4 O) 3.88 -0.42 0.02", "O 80 (Ga2Zn) 3.88 -0.19 0.05", "O 101 (In3Ga) 3.90 0.72 0.16", "Zn 42 (4 O) 4.00 0.42 0.06"]}, "initial-state_shifts_in_r²SCAN_of_the_cell's_89_O": {"mean_change_from_the_perfect_film_of_the_15_within_4_Å_eV": 0.02, "greatest_eV": {"here": 0.94, "at_the_same_sites_in_the_perfect_film": 0.83}, "number_over_+0.8_eV": {"here": 1, "at_the_same_sites_in_the_perfect_film": 1}}, "mean_seconds_for_one_hole_on_16_vCPUs,_with_the_last_two_starting_from_r²SCAN's_orbitals": {"the start in PBEsol": 224, "r²SCAN": 418, "LAK": 412, "HSE06": 2576}, "run_times": ["r²SCAN ground state, with core levels and field gradients, in VASP, 2 runs (162 to 163 atoms): 491 to 1,027 s each on 16 vCPUs (Intel Xeon).", "single points with a core hole in r²SCAN, then LAK, then HSE06, in VASP, 3 runs (163 atoms): 3,127 to 4,135 s each on 16 vCPUs (AMD EPYC, Intel Xeon).", "LAK ground state, with core levels and field gradients, in VASP (163 atoms): 770 s on 16 vCPUs (AMD EPYC).", "HSE06 ground state, with core levels and field gradients, in VASP (163 atoms): 3,540 s on 16 vCPUs (AMD EPYC)."]}